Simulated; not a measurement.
{"formula": "RbMg(CO3)2", "space_group": "C2/c", "property": "electric field gradients and quadrupole couplings", "method": {"name": "r²SCAN", "program": "dft", "known_error": "In our tests on 74 crystals, none a known magnet or with a U, 83 quadrupole couplings lay typically 10% from the measured ones, but small ones can be far off, and in four salts with nearly degenerate d orbitals Fe's Mössbauer splittings were mostly 1.6 to 3 times too large."}, "notes": ["The gradients are for atoms at rest. Vzz is the tensor's principal value of largest size. A coupling is the size of eQVzz/h, for the isotope's tabulated quadrupole moment Q (Stone, IAEA, INDC(NDS)-0833, 2021). A site's number counts its element's sites in the structure's order.", "The gradients are those of the magnetic state, whose order, uneven filling of the orbitals or slight distortion can give a site a gradient or an asymmetry that the structure's symmetry forbids. Where it makes a site's atoms differ, the largest is given. An NQR line leaves out the hyperfine field of that order, which would split it.", "The remaining notes are on the crystal's structure and ground state.", "r²SCAN can give a metal moments that are too large, or that the real one lacks, and can choose the wrong order."], "caution": "Some of these results are doubtful; see the notes after them.", "values": {"sites": {"Rb": {"Vzz_1e21_V_per_m2": 4.91, "asymmetry": 0.22, "isotope": "87Rb", "quadrupole_coupling_size_MHz": 15.9, "highest_NQR_line_MHz": 8.0}, "Mg": {"Vzz_1e21_V_per_m2": -1.12, "asymmetry": 0.21, "Vzz_axis": "towards a neighbouring O", "isotope": "25Mg", "quadrupole_coupling_size_MHz": 5.37, "highest_NQR_line_MHz": 1.6}, "C": {"Vzz_1e21_V_per_m2": 2.91, "asymmetry": 0.07}, "O1": {"Vzz_1e21_V_per_m2": 9.97, "asymmetry": 0.21, "isotope": "17O", "quadrupole_coupling_size_MHz": 6.17, "highest_NQR_line_MHz": 1.84}, "O2": {"Vzz_1e21_V_per_m2": 10.2, "asymmetry": 0.41, "isotope": "17O", "quadrupole_coupling_size_MHz": 6.31, "highest_NQR_line_MHz": 1.83}, "O3": {"Vzz_1e21_V_per_m2": 9.99, "asymmetry": 0.27, "isotope": "17O", "quadrupole_coupling_size_MHz": 6.18, "highest_NQR_line_MHz": 1.83}}}, "structure": {"cell": {"a": 8.516, "b": 9.524, "c": 6.983, "beta": 109.77}, "sites": [["Rb", "4e", 0, 0.1054, 0.25], ["Mg", "4e", 0, 0.6675, 0.25], ["C", "8f", 0.2025, 0.394, 0.1968], ["O", "8f", 0.0874, 0.3319, 0.0559], ["O", "8f", 0.1588, 0.1678, 0.7161], ["O", "8f", 0.1795, 0.4828, 0.7528]], "relaxed_in": "r²SCAN", "starting_structure": "a calculated one from the Alexandria database"}, "ground_state": {"method": "r²SCAN", "program": "dft", "energy_above_hull_meV_per_atom": 77, "magnetic_order": "ferromagnetic", "kind_of_order_is_decided_in_this_method": false}, "notes_on_the_results": {"notes": ["At Rb, C, O1, O2 and O3, a coarser mesh of k-points may change the gradient by up to a quarter, or by 0.04 × 10²¹ V/m² where it is small.", "The remaining notes are on the crystal's structure and ground state.", "The magnetic order is undecided, since a rougher run with opposed spins, which are slight within the atomic spheres, ended near or below parallel spins and wasn't followed up.", "The crystal's carriers and moments are those of holes in its anions' p bands. A functional without exact exchange spreads such holes too far, and so can a hybrid on the same symmetric structure. A real crystal would probably trap them, on single anions or in bonds between two, and not be a magnetic metal."]}, "run_times": {"this_property": ["r²SCAN single point with electric field gradients, 2 runs (20 atoms, spin-polarised): 68 s (360 k-points) and 82 s (700 k-points) on 16 vCPUs (Intel Xeon)."]}}